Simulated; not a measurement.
{"material": "amorphous Nb₀.₉Si₀.₁O₂.₄₅ on monolayer MoSe₂", "family": "amorphous insulators on monolayer channels", "design": {"channel": "MoSe2", "host": "Nb", "guest": "Si", "share": 0.1, "nitrogen": 0}, "what": "one cell of amorphous Nb₀.₉Si₀.₁O₂.₄₅", "formula": "Nb26O71Si3", "method": "Quenched from the melt with the learned potential PET-MAD, which also gave the vibrations, and relaxed with its cell in r²SCAN (our DFT code). The gap with vibrations is from one snapshot, so its difference from the gap at rest is noisy. A gap is at Γ. It passes over one filled level for every 20 anions, and up to as many empty ones that are spread over fewer than ten atoms. The number of empty levels that are passed over is 0 in r²SCAN, 0 in HSE06, and in dielectric-dependent PBE0 0 at rest and 1 in the snapshot. So those four gaps may not all end on the same level. With no empty level passed over in each, and the same filled ones, the gaps would be 3.43, 4.45, 5.16 and 4.76 eV. Our DFT code is version 0.2.0, and VASP is version 6.6.1, in our patched build r10. PET-MAD gives forces in two ways, as the gradient of its energy and by a quicker direct prediction, which needn't agree with it. This cell was quenched with the gradient, and the glasses in the method's own check against measurements with the direct forces. The optical permittivity is from r²SCAN in VASP.", "check_against_measurements": {"summary": "This method failed its check, against 20 barriers for holes by photoemission on MoS₂ and WS₂ of one or more layers. A change of insulator was 1.31 eV off (root mean square), where 0.5 was allowed and predicting no change gives 1.28. The values were 1.0 eV off, and the worst, one each of TiO₂ and ZnO, 2.5 eV. Three changes of channel on silica were 0.95 eV off, against 0.57. Six conduction edges by internal photoemission were from 0.4 eV too low to 1.4 eV too high. These figures are from before hydrogen was tethered to the anions in the melt. The channel's gap, which the barrier for electrons subtracts, is unchecked, as are the density, the permittivity and the bonds.", "properties": {}}, "caveats": ["By our own rule, a cell is partly crystallised if its cations' strongest Bragg peak is over half a perfect crystal's. Glassy ones have 0.15 to 0.4 of it, and some lie between.", "The hybrid's gaps of these glasses can miss those of real films by about 2 eV either way. Silica's is 9.9 eV against a measured 8.9 (Afanas'ev and Stesmans, 2000)."], "quench_ps": 14.4, "partly_crystallised": false, "density_g_cm3": 3.893, "optical_permittivity_zz": 4.087, "gap_ev": {"r2scan": 3.433, "hse06": 4.445, "dielectric_dependent_pbe0": 5.159, "dielectric_dependent_pbe0_with_vibrations": 4.775}, "cations": {"Nb": {"anions_around": 5.462, "median_bond_angstrom": 1.943}, "Si": {"anions_around": 4.0, "median_bond_angstrom": 1.631}}, "largest_force_left_ev_angstrom": 0.045, "structure_from_learned_potential": {"lattice_angstrom": [[11.63, 0.0, 0.0], [0.0, 11.63, 0.0], [0.0, 0.0, 11.63]], "sites_fractional": [["O", 0.6391, 0.6287, 0.1457], ["Nb", 0.9684, 0.0704, 0.652], ["Nb", 0.4135, 0.1713, 0.4679], ["O", 0.5813, 0.5215, 0.4809], ["Nb", 0.0975, 0.7792, 0.6545], ["O", 0.2433, 0.2069, 0.4603], ["O", 0.3346, 0.192, 0.9528], ["Nb", 0.7058, 0.6345, 0.4987], ["O", 0.0302, 0.383, 0.1065], ["O", 0.1132, 0.2025, 0.9753], ["Nb", 0.3049, 0.4855, 0.1437], ["O", 0.6004, 0.896, 0.2876], ["O", 0.9206, 0.4172, 0.6822], ["O", 0.0181, 0.5629, 0.3765], ["O", 0.1473, 0.7624, 0.8186], ["Nb", 0.5839, 0.3788, 0.9634], ["O", 0.9868, 0.7705, 0.2845], ["O", 0.3211, 0.7187, 0.982], ["Nb", 0.9623, 0.7218, 0.1305], ["O", 0.0947, 0.694, 0.0475], ["O", 0.6704, 0.7921, 0.4869], ["Nb", 0.5493, 0.4353, 0.6093], ["O", 0.3601, 0.0476, 0.5644], ["O", 0.2578, 0.8171, 0.62], ["O", 0.9338, 0.7577, 0.7318], ["O", 0.7021, 0.4313, 0.057], ["O", 0.5021, 0.819, 0.0677], ["O", 0.5902, 0.6517, 0.9025], ["O", 0.0759, 0.6108, 0.6583], ["Nb", 0.5506, 0.9041, 0.4582], ["O", 0.6107, 0.4105, 0.2743], ["O", 0.837, 0.61, 0.5822], ["O", 0.0064, 0.1195, 0.5001], ["O", 0.5267, 0.2551, 0.031], ["O", 0.8651, 0.9335, 0.858], ["O", 0.3176, 0.2566, 0.719], ["Si", 0.0541, 0.6965, 0.3829], ["O", 0.9309, 0.1014, 0.0314], ["Nb", 0.3409, 0.8901, 0.991], ["O", 0.0523, 0.1089, 0.2344], ["O", 0.2882, 0.8694, 0.172], ["O", 0.1796, 0.3535, 0.8352], ["O", 0.6903, 0.3009, 0.8609], ["Si", 0.6727, 0.6546, 0.7904], ["Nb", 0.8675, 0.9565, 0.0156], ["O", 0.5554, 0.061, 0.4597], ["O", 0.501, 0.8841, 0.6155], ["Nb", 0.9349, 0.5694, 0.7237], ["Nb", 0.0113, 0.4381, 0.2634], ["O", 0.4961, 0.2949, 0.5333], ["Nb", 0.0562, 0.381, 0.9467], ["O", 0.8555, 0.3968, 0.2753], ["O", 0.7158, 0.9842, 0.0705], ["Nb", 0.1137, 0.1546, 0.3847], ["O", 0.0142, 0.9178, 0.0884], ["O", 0.0642, 0.3071, 0.3457], ["Nb", 0.2287, 0.1792, 0.8384], ["O", 0.3965, 0.8865, 0.839], ["O", 0.8356, 0.1715, 0.6954], ["O", 0.2757, 0.5595, 0.807], ["O", 0.1905, 0.7196, 0.3528], ["O", 0.2642, 0.0399, 0.7627], ["Nb", 0.5757, 0.9602, 0.1452], ["Nb", 0.8087, 0.313, 0.7548], ["O", 0.497, 0.4097, 0.7947], ["O", 0.8392, 0.7899, 0.0563], ["Nb", 0.19, 0.6458, 0.9164], ["O", 0.4663, 0.4914, 0.0109], ["Nb", 0.5169, 0.6515, 0.0564], ["Nb", 0.7236, 0.4856, 0.2196], ["O", 0.032, 0.535, 0.875], ["Nb", 0.3551, 0.9304, 0.6797], ["Nb", 0.3989, 0.1781, 0.13], ["Nb", 0.0954, 0.0738, 0.0832], ["O", 0.037, 0.764, 0.5023], ["O", 0.4068, 0.8543, 0.3984], ["O", 0.1842, 0.4894, 0.2428], ["O", 0.6932, 0.3733, 0.6479], ["Nb", 0.2636, 0.861, 0.3233], ["O", 0.1866, 0.9905, 0.3726], ["O", 0.2063, 0.9768, 0.9838], ["Si", 0.8331, 0.8551, 0.7438], ["O", 0.8413, 0.9516, 0.6454], ["O", 0.433, 0.0138, 0.0503], ["O", 0.358, 0.3347, 0.1606], ["O", 0.5473, 0.1078, 0.1895], ["Nb", 0.3367, 0.4158, 0.7579], ["O", 0.6136, 0.6016, 0.6731], ["O", 0.3991, 0.614, 0.1759], ["O", 0.062, 0.9365, 0.6639], ["O", 0.9207, 0.3283, 0.8862], ["O", 0.7492, 0.6007, 0.3518], ["O", 0.3777, 0.4684, 0.6159], ["O", 0.251, 0.1202, 0.1506], ["O", 0.7131, 0.7875, 0.7619], ["O", 0.0628, 0.1459, 0.7499], ["O", 0.9169, 0.5757, 0.1623], ["O", 0.4046, 0.1771, 0.3142], ["O", 0.2126, 0.4921, 0.012], ["O", 0.7902, 0.5795, 0.8128]]}, "structure_after_r2scan": {"lattice_angstrom": [[11.418, -0.148, -0.348], [-0.148, 11.687, -0.095], [-0.348, -0.095, 11.633]], "sites_fractional": [["O", 0.6486, 0.6366, 0.139], ["Nb", 0.9567, 0.069, 0.6461], ["Nb", 0.4185, 0.1648, 0.4695], ["O", 0.5779, 0.5199, 0.4709], ["Nb", 0.0877, 0.7813, 0.6559], ["O", 0.2468, 0.2014, 0.4567], ["O", 0.3395, 0.188, 0.9534], ["Nb", 0.7048, 0.6317, 0.4823], ["O", 0.0345, 0.3784, 0.1074], ["O", 0.1173, 0.2089, 0.9717], ["Nb", 0.3137, 0.4836, 0.1497], ["O", 0.6011, 0.91, 0.3025], ["O", 0.9105, 0.4151, 0.6875], ["O", 0.0232, 0.5624, 0.3734], ["O", 0.1489, 0.7618, 0.8214], ["Nb", 0.5817, 0.3805, 0.96], ["O", 0.9837, 0.7678, 0.2768], ["O", 0.327, 0.717, 0.9846], ["Nb", 0.9669, 0.7173, 0.1194], ["O", 0.1055, 0.6933, 0.05], ["O", 0.6688, 0.7876, 0.4909], ["Nb", 0.5423, 0.4462, 0.607], ["O", 0.3658, 0.0499, 0.5725], ["O", 0.2516, 0.8222, 0.6246], ["O", 0.9262, 0.7585, 0.7298], ["O", 0.712, 0.4415, 0.0432], ["O", 0.507, 0.8243, 0.0752], ["O", 0.5839, 0.6573, 0.9017], ["O", 0.0653, 0.6133, 0.6602], ["Nb", 0.5566, 0.9085, 0.4767], ["O", 0.6129, 0.4205, 0.2554], ["O", 0.8261, 0.6004, 0.5827], ["O", 0.9994, 0.1136, 0.4967], ["O", 0.5311, 0.2613, 0.0378], ["O", 0.8595, 0.9378, 0.8517], ["O", 0.3157, 0.255, 0.7186], ["Si", 0.0526, 0.698, 0.3791], ["O", 0.9377, 0.0967, 0.0186], ["Nb", 0.341, 0.8873, 0.997], ["O", 0.05, 0.1096, 0.2298], ["O", 0.2866, 0.8682, 0.1737], ["O", 0.1802, 0.3534, 0.8311], ["O", 0.6807, 0.2932, 0.8584], ["Si", 0.665, 0.6562, 0.7922], ["Nb", 0.8684, 0.9506, 0.0124], ["O", 0.5668, 0.065, 0.4793], ["O", 0.506, 0.8887, 0.6285], ["Nb", 0.9278, 0.5667, 0.729], ["Nb", 0.0195, 0.4343, 0.2646], ["O", 0.4885, 0.2983, 0.529], ["Nb", 0.0643, 0.3711, 0.9508], ["O", 0.8584, 0.3972, 0.269], ["O", 0.7289, 0.9732, 0.088], ["Nb", 0.1081, 0.1496, 0.3844], ["O", 0.0174, 0.9167, 0.0925], ["O", 0.0653, 0.3053, 0.3486], ["Nb", 0.229, 0.1797, 0.8354], ["O", 0.3978, 0.8945, 0.8493], ["O", 0.8241, 0.1684, 0.6891], ["O", 0.2764, 0.5581, 0.8095], ["O", 0.1914, 0.7231, 0.357], ["O", 0.26, 0.0387, 0.7611], ["Nb", 0.5848, 0.9673, 0.159], ["Nb", 0.7989, 0.3064, 0.7564], ["O", 0.4934, 0.4126, 0.7954], ["O", 0.8471, 0.779, 0.0277], ["Nb", 0.1858, 0.6403, 0.9134], ["O", 0.4679, 0.4911, 0.0122], ["Nb", 0.5164, 0.6569, 0.0537], ["Nb", 0.7325, 0.4917, 0.2081], ["O", 0.0344, 0.5346, 0.8751], ["Nb", 0.3564, 0.9343, 0.6866], ["Nb", 0.4125, 0.181, 0.1369], ["Nb", 0.1019, 0.0733, 0.0819], ["O", 0.0307, 0.7619, 0.4991], ["O", 0.4083, 0.862, 0.4079], ["O", 0.1953, 0.4872, 0.2473], ["O", 0.6823, 0.3767, 0.6507], ["Nb", 0.2628, 0.8641, 0.3243], ["O", 0.1819, 0.9895, 0.3707], ["O", 0.2047, 0.9742, 0.9831], ["Si", 0.8251, 0.855, 0.739], ["O", 0.826, 0.9466, 0.6368], ["O", 0.433, 0.0148, 0.0694], ["O", 0.37, 0.3346, 0.1703], ["O", 0.5704, 0.1208, 0.1928], ["Nb", 0.3307, 0.4164, 0.7526], ["O", 0.5951, 0.5984, 0.6774], ["O", 0.4083, 0.6151, 0.1786], ["O", 0.0499, 0.9362, 0.6657], ["O", 0.9179, 0.328, 0.8862], ["O", 0.7608, 0.6077, 0.3421], ["O", 0.3674, 0.4659, 0.6101], ["O", 0.2525, 0.1271, 0.1469], ["O", 0.7039, 0.7865, 0.7591], ["O", 0.0568, 0.1454, 0.7478], ["O", 0.9236, 0.5715, 0.1522], ["O", 0.4097, 0.1539, 0.3127], ["O", 0.2144, 0.487, 0.015], ["O", 0.7845, 0.583, 0.8147]]}, "run_times": ["r²SCAN and HSE06 on the channel in our DFT code, 2 runs (3 to 12 atoms): 10 to 58 s each on 16 vCPUs (AMD EPYC).", "melt and quench of the film with PET-MAD, 16 runs (126 atoms): 2,004 to 3,536 s each on 4 vCPUs (AMD EPYC).", "relaxation of the sheet on the film with PET-MAD and D3, 16 runs (162 atoms): 391 to 1,200 s each on 4 vCPUs (AMD EPYC).", "r²SCAN+rVV10 relaxation of the stack in our DFT code, 16 runs (162 atoms): 89 to 270 s each on 16 vCPUs (AMD EPYC, Intel Xeon).", "melt, quench and vibrations of the glass with PET-MAD, on its energy's gradient, 6 runs (100 atoms): 3,051 to 4,441 s each on 4 vCPUs (AMD EPYC).", "r²SCAN relaxation of the glass in our DFT code, 6 runs (100 atoms): 142 to 610 s each on 16 vCPUs (AMD EPYC, Intel Xeon).", "levels of the glass in our DFT code, once with HSE06 and twice with dielectric-dependent PBE0, 6 runs (100 atoms): 265 to 625 s each on 16 vCPUs (AMD EPYC, Intel Xeon)."]}